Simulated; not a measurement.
{"formula": "Ca2AgAu2", "space_group": "Immm", "property": "optical response and colour of a metal", "method": {"name": "r²SCAN", "program": "dft", "known_error": "In our tests on 21 metals, its reflectance near 633 nm missed the measured one by 4 percentage points in the median, but by 19 to 28 in copper, TiN and AuAl₂, and in an earlier test by 38 in VN."}, "notes": ["The spectrum is that of independent particles, without local fields or spin–orbit coupling. The free electrons' damping isn't calculated, but taken as 0.1 eV. The transitions between bands are smeared by 0.1 eV, and their lifetimes, which would smooth peaks and dips, are left out.", "A reflectance is a flat surface's at normal incidence, and the colour is that of its mirror reflection in daylight. They and ε are means over polarisations. The film is free-standing and has that mean ε, and the sunlight is AM1.5G. The sphere is far smaller than the wavelength, and a value for a range is a mean over photon energy.", "r²SCAN puts the filled d bands of Ag and Au too high, so any transitions from them begin too low, in a true metal by some tenths of an eV.", "The lowest plasmon is taken as the first energy at which ε₁ rises through zero with an ε₂ under 2, or under 5 if that zero is sharp. The strongest peak of energy loss can lie far higher. Over 8 eV ε₁ often grazes zero, so the plasmon can be many eV wide, and another zero could have counted. Its energy hasn't been tested against measurement."], "structure": {"cell": {"a": 4.258, "b": 6.577, "c": 8.382}, "sites": [["Ca", "4i", 0, 0, 0.2883], ["Ag", "2b", 0, 0.5, 0.5], ["Au", "4g", 0, 0.2871, 0]], "relaxed_in": "r²SCAN", "starting_structure": "a calculated one from the Open Quantum Materials Database"}, "values": {"unscreened_plasma_energy_of_free_electrons_eV": 5.17, "least_unscreened_plasma_energy_over_polarisations_eV": 4.39, "polarisation_of_plasmon_and_onset": "along b", "lowest_plasmon_eV": 8.32, "interband_onset_eV": null, "reflectance_percent": {"450 nm": 52, "550 nm": 63, "633 nm": 69, "650 nm": 70}, "permittivity_at_633_nm": {"ε1": -11, "ε2": 8.3}, "interband_ε2": {"0.5 eV": 68, "0.75 eV": 34, "1 eV": 17, "1.25 eV": 16, "1.5 eV": 16, "2 eV": 7.4, "3 eV": 4.6, "5 eV": 4.7}, "plasmonic_quality_−ε1/ε2_at_633_nm": 1.4, "colour_CIELAB": {"L*": 84, "a*": 1, "b*": 9, "C*": 9}, "sunlight_absorbed_by_an_opaque_piece_percent": 32, "daylight_through_a_10_nm_film_percent": 47, "width_of_hyperbolic_range_eV": 0.0, "absorption_of_a_small_sphere_in_water_um2_per_um3": {"400 to 700 nm": 35, "700 to 1350 nm": 6.7}, "mean_interband_ε2_from_800_to_2500_nm": 26}, "ground_state": {"method": "r²SCAN", "program": "dft", "energy_above_hull_meV_per_atom": 22, "magnetic_order": "none"}, "notes_on_the_results": {"notes": ["The free electrons' plasma energy is 5.17 eV (4.7 along a, 6.2 along b and 4.4 along c). The plasmon is given for light polarised along b, where the crystal conducts best. That polarisation's ε₁ first rises through zero at 3.96 eV, but with an ε₂ of 2.7 that is too damped to count as a plasmon. With such a loss a zero counts only if its width is under a fifth of its energy, and this one's width is 0.90 eV. The lowest zero that is sharp, or has little loss, is the plasmon at 8.32 eV.", "Up to 8 eV, the mean ε₂ of the transitions between bands has a local peak of 4.8 at 5.0 eV. For light polarised along b, the ε₂ of the transitions between bands is already over 1 at 0.3 eV, the lowest energy that is looked at, so no onset is given. A clear window, in which it stays under 1 just above the plasmon, is looked for only where the plasmon lies under 5 eV.", "At 633 nm, by axis, ε is −14 + 11i along a, −17 + 6.2i along b and −3.0 + 7.3i along c. Depending on the polarisation, it reflects 75% along a, 85% along b and 48% along c, a contrast of 37 points.", "Between 0.5 and 5 eV, a small sphere of it in water absorbs with its most prominent peak at 3.36 eV, where its cross-section for each volume is 90 μm² per μm³ and ε is −2.9 + 3.0i for the polarisation that absorbs most. The sphere's plasmon needs ε₁ near −3.5 and a small ε₂.", "From 4.77 eV to 6.30 eV, ε₁ is negative for one polarisation and positive for another, and that is the widest of several such stretches. But to count as hyperbolic it has to be larger in size than ε₂ in both, and no such range is 0.05 eV wide. Within that stretch it comes nearest at 5.28 eV, where ε is 0.22 + 4.5i along a, −0.85 + 4.1i along b and 2.9 + 5.4i along c."]}, "run_times": {"this_property": ["r²SCAN single point with independent-particle optics (5 atoms, 576 k-points, 44 empty bands): 10 min on 4 vCPUs (AMD EPYC)."]}}